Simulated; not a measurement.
{"formula": "CsSrCl3", "space_group": "Pm-3m", "property": "phonon spectrum", "method": {"name": "harmonic phonons by finite displacements in r²SCAN+rVV10", "program": "Our DFT code for the forces and phonopy 4.13 for the interpolation, with our own scripts for the force constants and sums", "known_error": "In our tests of r²SCAN, 11 of 136 crystals with a measured structure had an imaginary mode, and in 7 crystals whose lowest mode was at 20i to 73i cm⁻¹, VASP's lay within 9 cm⁻¹ of it."}, "notes": ["The force constants are from frozen waves at 10 distinct wavevectors, on a superlattice that is at least 22 Å across.", "The LO–TO splitting is from Born charges and ε∞ found by perturbation theory in our DFT code with r²SCAN.", "The optical frequencies at Γ are without the shift of the longitudinal modes.", "The zone's boundary is listed only where a wave doubles the cell.", "The dispersion's lines are in the reciprocal axes of the conventional cell, and run from Γ up to the wave that doubles the primitive cell. A point with * is interpolated, which is least sure for the lowest branches, and can make a real mode imaginary. At ζ = 0 the longitudinal modes have their shift for that direction.", "A negative frequency is an imaginary one.", "The remaining notes are on the crystal's structure and ground state.", "The gap of a halide in r²SCAN+rVV10 is typically 25 to 35% too narrow, by our tests."], "caution": "Some of these results are doubtful; see the notes after them.", "structure": {"cell": {"a": 5.624}, "sites": [["Cs", "1a", 0, 0, 0], ["Sr", "1b", 0.5, 0.5, 0.5], ["Cl", "3c", 0, 0.5, 0.5]], "relaxed_in": "r²SCAN+rVV10", "starting_structure": "a calculated one from the Materials Cloud three-dimensional crystals database, as copied in the data set Massive Atomic Diversity"}, "values": {"has_imaginary_modes": true, "most_imaginary_frequency_cm-1": -50, "most_imaginary_at": "R", "highest_frequency_cm-1": 290, "optical_frequencies_at_gamma_cm-1": [21, 21, 21, 35, 35, 35, 73, 73, 73, 258, 258, 258], "highest_longitudinal_frequency_at_gamma_cm-1": 290, "frequencies_at_zone_boundary_cm-1": {"R": [-50, -50, -50, 22, 22, 22, 90, 90, 90, 160, 160, 160, 234, 234, 276], "M": [-49, 13, 13, 23, 52, 52, 57, 61, 61, 98, 162, 162, 235, 257, 270], "X": [21, 21, 26, 26, 43, 45, 52, 52, 66, 66, 80, 169, 258, 258, 261]}, "dispersion_cm-1": {"(ζ, 0, 0)": {"ζ = 0": [0, 0, 0, 21, 21, 35, 35, 35, 48, 73, 73, 102, 258, 258, 290], "ζ = 1/8*": [10, 10, 22, 22, 27, 36, 37, 37, 59, 73, 73, 107, 258, 258, 287], "ζ = 1/4": [17, 17, 24, 24, 37, 39, 42, 42, 71, 71, 75, 127, 258, 258, 279], "ζ = 3/8*": [20, 20, 25, 25, 42, 43, 49, 49, 68, 68, 79, 156, 258, 258, 268], "ζ = 1/2": [21, 21, 26, 26, 43, 45, 52, 52, 66, 66, 80, 169, 258, 258, 261]}, "(ζ, ζ, 0)": {"ζ = 0": [0, 0, 0, 21, 21, 35, 35, 35, 48, 73, 73, 102, 258, 258, 290], "ζ = 1/8*": [14, 18, 23, 28, 28, 35, 38, 44, 59, 72, 85, 107, 255, 258, 287], "ζ = 1/4": [-17, 18, 20, 28, 33, 45, 49, 56, 68, 82, 117, 126, 249, 257, 282], "ζ = 3/8*": [-41, 15, 20, 22, 45, 50, 58, 60, 63, 94, 148, 151, 240, 257, 275], "ζ = 1/2": [-49, 13, 13, 23, 52, 52, 57, 61, 61, 98, 162, 162, 235, 257, 270]}, "(ζ, ζ, ζ)": {"ζ = 0": [0, 0, 0, 21, 21, 35, 35, 35, 48, 73, 73, 102, 258, 258, 290], "ζ = 1/8*": [18, 18, 27, 28, 28, 31, 47, 47, 60, 85, 85, 107, 255, 255, 288], "ζ = 1/4": [-24, -8, -8, 23, 23, 30, 71, 71, 84, 116, 116, 124, 249, 249, 285], "ζ = 3/8*": [-44, -40, -40, 22, 22, 24, 85, 85, 90, 147, 147, 149, 240, 240, 280], "ζ = 1/2": [-50, -50, -50, 22, 22, 22, 90, 90, 90, 160, 160, 160, 234, 234, 276]}}, "density_of_states": {"bin_width_cm-1": 20, "percent_of_modes": [8, 21, 9, 11, 10, 4, 3, 4, 2, 0, 0, 2, 11, 4, 3], "percent_imaginary": 8.2}, "mean_frequency_cm-1": null, "zero_point_energy_meV_per_atom": null, "vibrational_entropy_J_per_K_mol_atoms": null, "isochoric_heat_capacity_J_per_K_mol_atoms": null}, "ground_state": {"method": "r²SCAN+rVV10", "program": "our DFT code", "energy_above_hull_meV_per_atom": 36, "magnetic_order": "none"}, "notes_on_the_results": {"notes": ["There are imaginary modes at 7 of the 10 wavevectors that were calculated. The lowest calculated mode is 50i cm⁻¹ at R. It has 100% of its kinetic energy on Cl. Cl moves furthest. So the crystal would distort at 0 K, unless zero-point motion prevents it. Heat can make such a structure stable, which harmonic phonons can't show.", "The sums over the modes don't count as values, since they need every mode to be real. With every imaginary mode, which is 8.2% of all, taken as a real one of the same size, the sums over the zone give a mean frequency of 100 cm⁻¹, a zero-point energy of 18.6 meV per atom, and at 298 K an entropy of 54.0 and a heat capacity of 24.1 J/(K·mol of atoms). The lowest gap in the spectrum runs from 169 to 234 cm⁻¹.", "The remaining notes are on the crystal's structure and ground state.", "Another structure of this formula, one from the Materials Project in space group Pnma, lies 17 meV per atom below the crystal."]}, "run_times": {"this_property": ["Our DFT code, r²SCAN+rVV10 single point, 10 runs: from 7 s (5 atoms, 4×4×4 k-mesh) to 19 s (10 atoms, 32 k-points) on 4 vCPUs (AMD EPYC), summing to 2.4 min.", "Our DFT code, r²SCAN+rVV10 single point, 15 runs (20 atoms, 16 k-points): 8 to 13 s each on 16 vCPUs (AMD EPYC), summing to 2.6 min.", "Our DFT code, r²SCAN DFPT permittivity and Born charges with their ground state (5 atoms, 54 k-points, further k-points of its own for the field's response): 15 s on 4 vCPUs (AMD EPYC).", "phonopy, phonon spectrum and thermal properties from given force constants (5 atoms): 2 s on 4 vCPUs (AMD EPYC).", "phonopy, phonon density of states from given force constants (5 atoms): 3 s on 4 vCPUs (AMD EPYC).", "phonopy, phonon dispersion from given force constants (5 atoms): 2 s on 4 vCPUs (AMD EPYC).", "Together these used 53 vCPU-minutes."]}}